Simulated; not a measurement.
{"formula": "TiFe2", "space_group": "Fd-3m", "property": "electric field gradients and quadrupole couplings", "method": {"name": "r²SCAN", "program": "dft", "known_error": "In our tests on 74 crystals, none a known magnet or with a U, 83 quadrupole couplings lay typically 10% from the measured ones, but small ones can be far off, and in four salts with nearly degenerate d orbitals Fe's Mössbauer splittings were mostly 1.6 to 3 times too large."}, "notes": ["The gradients are for atoms at rest. Vzz is the tensor's principal value of largest size.", "The gradients are those of the magnetic state, whose order, uneven filling of the orbitals or slight distortion can give a site a gradient or an asymmetry that the structure's symmetry forbids. Where it makes a site's atoms differ, the largest is given.", "The remaining notes are on the crystal's structure and ground state.", "r²SCAN can give a metal moments that are too large, or that the real one lacks, and can choose the wrong order."], "values": {"sites": {"Ti": {"Vzz_1e21_V_per_m2": 0.0}, "Fe": {"Vzz_1e21_V_per_m2": -6.53, "asymmetry": 0.0, "Vzz_axis": "along ⟨111⟩"}}}, "structure": {"origin_choice": 2, "cell": {"a": 6.828}, "sites": [["Ti", "8a", 0.125, 0.125, 0.125], ["Fe", "16d", 0.5, 0.5, 0.5]], "relaxed_in": "r²SCAN", "starting_structure": "a calculated one from the Alexandria database"}, "ground_state": {"method": "r²SCAN", "program": "dft", "energy_above_hull_meV_per_atom": 0, "magnetic_order": "ferrimagnetic"}, "notes_on_the_results": {"notes": ["Among the atoms of Fe, Vzz lies along 4 different directions.", "By Löwdin's projections, Fe's d orbitals hold 6.79 electrons, and dxy + dx²−y² − (dxz + dyz)/2 − dz² is −0.09, with z along the axis of Vzz. These counts move charge from anions to cations, so they compare only between sites with like neighbours, and to about 0.03 electron. A positive imbalance makes Vzz more positive, but uneven p orbitals, which aren't counted, often outweigh it."]}, "run_times": {"this_property": ["r²SCAN single point with electric field gradients (6 atoms, 17×17×17 k-mesh, spin-polarised): 22 s on 16 vCPUs (AMD EPYC).", "r²SCAN single point with electric field gradients (6 atoms, 13×13×13 k-mesh, spin-polarised): 30 s on 4 vCPUs (AMD EPYC).", "r²SCAN single point (6 atoms, 10×10×10 k-mesh, spin-polarised): 23 s on 4 vCPUs (AMD EPYC).", "Together these used 9.4 vCPU-minutes."]}}